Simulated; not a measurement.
{"formula": "BaSrZnS3", "space_group": "Pnma", "property": "band gap", "method": {"name": "HSE06, without phonons or spin–orbit coupling, but for the values that name the coupling", "program": "dft", "known_error": "In our tests on 150 semiconductors to which it gave 1 to 4 eV, HSE06 missed the measured gap by 0.3 eV on average, and was up to about 1 eV too narrow in ionic ones."}, "structure": {"cell": {"a": 8.599, "b": 4.082, "c": 16.962}, "sites": [["Ba", "4c", 0.2411, 0.25, 0.0429], ["Sr", "4c", 0.078, 0.25, 0.7822], ["Zn", "4c", 0.1342, 0.25, 0.3636], ["S", "4c", 0.1827, 0.25, 0.2285], ["S", "4c", 0.3788, 0.25, 0.4207], ["S", "4c", 0.4981, 0.25, 0.897]], "relaxed_in": "r²SCAN+rVV10", "starting_structure": "a calculated one from the Open Quantum Materials Database"}, "values": {"band_gap_eV": 3.15, "gap_type": "direct", "valence_top_at": "Γ", "conduction_bottom_at": "Γ", "least_direct_gap_eV": 3.15, "band_gap_with_spin_orbit_eV": 3.13}, "ground_state": {"method": "r²SCAN+rVV10", "program": "dft", "energy_above_hull_meV_per_atom": 8, "band_gap_eV": 2.53, "magnetic_order": "none"}, "notes_on_the_results": {"notes": ["The gap with spin–orbit coupling is HSE06's, less the 0.02 eV that the coupling takes from the gap in r²SCAN on this structure."]}, "run_times": {"this_property": ["HSE06 single point with band energies (24 atoms, 24 k-points, bands at 4 k-points): 40 s on 32 vCPUs (AMD EPYC).", "r²SCAN single point (24 atoms, 16 k-points): 18 s on 4 vCPUs (AMD EPYC).", "r²SCAN single point (24 atoms, 80 k-points): 15 s on 16 vCPUs (AMD EPYC).", "r²SCAN single point with band energies (24 atoms, 16 k-points, bands at 42 k-points): 20 s on 16 vCPUs (AMD EPYC).", "r²SCAN single point with band energies (24 atoms, 16 k-points, bands at 4 k-points): 18 s on 4 vCPUs (AMD EPYC).", "r²SCAN+SOC single point with band energies (24 atoms, 16 k-points, with a search for the band edges over many further k-points): 35 s on 16 vCPUs (AMD EPYC).", "Together these used 42 vCPU-minutes.", "Of these, the runs added for a study of the band edges with spin–orbit coupling (methods run: r²SCAN, r²SCAN+SOC) used 21 vCPU-minutes.", "A calculation may also rest on runs that weren't added for it."]}}